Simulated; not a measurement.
{"material": "amorphous SiO₂/largely crystalline HfO₂ with an oxide layer of 50% Y and 50% Zr", "family": "dipole layers between amorphous silica and largely crystalline hafnia", "design": {"dopant": "Y", "codopant": "Zr", "share": 50}, "added_cations_1e14_per_cm2": {"Y": 3.63, "Zr": 3.63}, "method": "Learned potentials made this structure. NEP89 quenched the two films, and PET-MAD relaxed them, and then, with every mass set to 25 u, melted the middle of the stack at 5000 K, held it at 3200 K for 4.5 ps, cooled it to 1400 K in 9 ps and then to 100 K, and relaxed it. r²SCAN at 500 eV (PAW, Γ point, dipole correction) then relaxed it for up to 12 steps, towards 0.12 eV/Å. Atoms tagged 0 stayed where the potentials put them, and those tagged 2 moved as one body. The undoped stacks' and crystalline oxides' values were calculated beforehand in the DFT code, with the same PAW files. A threshold shift is the vacuum step of a blank, which is the same stack with a layer of HfO₂, less this stack's.", "check_against_measurements": "This method missed its check: for six elements, differences between mean shifts were 0.32 V off, where 0.25 was allowed and predicting no change gives 0.44. That supports a large change's direction, and not its size. The other quantities are unchecked. Measured with Y alone, in other stacks: −0.14 V for 0.1 nm of its oxide, and −0.22 V for 0.7 nm (Zheng et al., IEEE Transactions on Electron Devices, 2022). No measured shift was compared for Zr.", "limits": "There is no silicon channel, gate metal or fixed charge, and the layer was put at the interface by hand. The potentials have no explicit long-range electrostatics. PET-MAD's energies favour large dipoles more than r²SCAN's do, so it probably exaggerates differences between layers. The slab's free faces can set its gap. The melt's height is fixed by an assumed volume for each oxide, which the added thickness mostly repeats.", "note": "This is one small glass. Its step scatters from glass to glass by 0.6 to 1.2 V, depending on the layer, so only the mean of many is a prediction. A state's shares are as the DFT code divides it among the atoms, and another division would give other shares.", "zero_of_the_shifts": "The blank only adds HfO₂ to HfO₂, which should shift nothing, yet its vacuum step lies 0.26 ± 0.05 V from that of the stack with no layer, for an unknown cause. So the zero of these shifts is unsure by about that much, and those from the blank were mostly more negative than the measured ones.", "threshold_shift_of_all_cells_V": {"mean": -0.286, "standard_error": 0.068, "cells": 128, "mean_from_the_stack_with_no_layer": -0.021}, "r2SCAN": {"vacuum_step_hafnia_less_silica_eV": -0.262, "slab_gap_eV": 3.817, "highest_filled_state_shares": {"O": 0.96, "Si": 0.0, "Hf": 0.04, "Y": 0.0, "Zr": 0.0}, "lowest_empty_state_shares": {"O": 0.29, "Si": 0.02, "Hf": 0.09, "Y": 0.01, "Zr": 0.6}, "threshold_shift_V": -1.153, "largest_force_left_eV_per_angstrom": 0.116, "dopants": {"Y": {"effective_coordination_number": 5.54, "oxygen_bond_angstrom": 2.283, "share_of_its_oxygens_on_Si": 0.48, "share_of_its_oxygens_on_Hf": 0.52}, "Zr": {"effective_coordination_number": 4.48, "oxygen_bond_angstrom": 2.044, "share_of_its_oxygens_on_Si": 0.31, "share_of_its_oxygens_on_Hf": 0.5}}, "Si_O_Si_bridges": 42, "oxygens_on_one_Si": 12, "O_O_bonds": 0}, "structure_from_the_learned_potentials": {"cell_angstrom": [10.5, 10.5, 29.0], "elements": "O O O O O Si Si O Si Si Si O Si Si O O O Si O Si Si O O Si Si Si O O O O O Si O O O O O O O O Si O O O Si O O O O O O O O Si O O O Si Si O Si Si Si O Si O Si O O O O O Hf O O O Hf O Hf O O O O O O O Hf O O O Hf Hf O O O O Hf O O O O O O Hf Hf O Hf O Hf O O Hf O O Hf Hf O O Hf O Hf O Hf O Hf O Hf O O Hf O Hf O O Hf O O O O O O O Hf Hf Y Zr O Y O O O O Y Y O O Zr O O Zr O O O O Zr O", "tags": "1010110000001111001011010011000100110011101000010101110010110100101101102112222212121122122122212121111111122221112221122112111222121212212112111111111111111111111111", "positions_angstrom": [[0.123, 6.447, 11.014], [6.463, 9.793, 5.16], [8.305, 5.936, 12.202], [7.145, 3.904, 5.541], [5.73, 5.76, 12.606], [9.397, 0.788, 8.965], [5.062, 9.721, 5.998], [4.737, 3.018, 6.084], [2.286, 0.317, 6.078], [1.471, 7.931, 7.347], [6.609, 5.971, 8.433], [3.157, 4.156, 7.814], [10.398, 3.928, 14.17], [9.6, 5.321, 11.49], [1.235, 7.95, 8.97], [1.461, 3.588, 14.353], [5.326, 6.929, 8.059], [5.747, 4.28, 6.276], [9.893, 5.154, 15.034], [3.699, 2.698, 7.274], [1.486, 7.037, 10.325], [7.528, 2.422, 12.13], [3.79, 0.089, 5.442], [4.672, 5.82, 13.819], [8.681, 3.822, 6.109], [6.807, 9.943, 8.427], [10.081, 10.378, 10.081], [4.477, 9.086, 11.801], [4.597, 8.189, 5.888], [6.177, 4.528, 7.827], [0.676, 4.201, 8.453], [3.796, 1.89, 9.94], [8.748, 3.639, 7.729], [8.982, 10.395, 5.221], [10.207, 4.163, 12.49], [6.69, 6.062, 10.072], [1.889, 9.407, 6.789], [8.011, 6.479, 7.713], [9.752, 2.25, 9.691], [7.75, 0.679, 8.942], [2.196, 4.327, 9.098], [4.516, 2.015, 8.493], [1.548, 1.67, 12.305], [9.978, 0.842, 7.437], [9.97, 1.032, 5.821], [5.452, 10.163, 7.537], [8.366, 7.775, 5.398], [2.692, 3.148, 10.12], [2.732, 6.909, 7.094], [2.078, 8.024, 11.398], [0.962, 0.732, 5.214], [2.626, 9.542, 13.83], [4.985, 2.191, 11.018], [4.019, 8.858, 13.346], [9.45, 2.54, 5.462], [2.49, 1.681, 6.951], [6.852, 8.017, 11.998], [7.912, 9.303, 5.739], [6.022, 9.242, 11.309], [6.287, 9.137, 9.726], [9.066, 6.73, 6.453], [6.87, 6.407, 11.652], [4.341, 6.862, 6.749], [4.889, 5.607, 5.844], [6.118, 1.697, 12.091], [9.337, 5.275, 5.771], [9.726, 3.714, 8.975], [6.596, 0.122, 11.888], [0.046, 7.358, 6.783], [2.356, 5.73, 9.867], [9.102, 4.619, 10.129], [7.828, 9.237, 7.373], [9.564, 9.363, 22.3], [1.806, 9.374, 16.812], [4.837, 4.802, 17.819], [0.176, 0.613, 22.02], [6.895, 7.613, 23.391], [5.744, 2.363, 23.83], [4.304, 2.361, 22.311], [2.936, 9.355, 23.773], [9.413, 9.351, 20.056], [0.491, 5.864, 23.836], [3.278, 1.84, 15.173], [5.744, 5.866, 23.83], [4.17, 2.608, 20.078], [7.165, 4.246, 19.217], [6.896, 4.114, 23.396], [2.934, 5.858, 23.784], [4.319, 9.223, 20.064], [0.177, 4.112, 22.024], [9.561, 2.364, 22.303], [3.294, 7.57, 19.703], [2.898, 0.612, 21.825], [5.424, 4.111, 22.014], [2.935, 2.354, 23.789], [6.397, 8.687, 16.667], [9.562, 5.864, 22.299], [2.843, 2.747, 17.61], [0.492, 2.361, 23.84], [9.53, 2.536, 14.337], [7.688, 6.986, 15.237], [0.766, 3.82, 19.165], [9.468, 5.821, 20.158], [2.163, 2.579, 19.489], [9.569, 6.897, 15.957], [3.063, 0.51, 10.127], [0.609, 9.564, 14.598], [5.425, 7.61, 22.005], [4.307, 5.859, 22.31], [2.901, 7.599, 21.824], [8.183, 2.367, 23.768], [0.5, 9.491, 18.414], [4.401, 0.183, 16.994], [4.283, 5.852, 20.211], [1.644, 7.609, 23.409], [1.642, 4.108, 23.416], [8.152, 4.113, 21.811], [1.471, 8.12, 19.404], [8.675, 7.425, 19.382], [8.151, 0.617, 21.811], [6.892, 0.614, 23.394], [6.77, 7.718, 18.973], [2.469, 0.864, 16.798], [8.183, 9.364, 23.761], [5.301, 4.204, 19.636], [5.578, 3.004, 16.035], [8.393, 0.633, 19.659], [2.899, 4.101, 21.832], [0.493, 9.361, 23.837], [4.308, 9.36, 22.302], [9.235, 9.087, 15.271], [1.644, 0.609, 23.412], [5.266, 9.403, 14.268], [0.18, 7.614, 22.015], [9.203, 4.109, 18.943], [5.744, 9.363, 23.823], [8.184, 5.867, 23.763], [1.63, 0.775, 18.734], [8.154, 7.611, 21.808], [2.43, 5.535, 16.508], [6.621, 0.382, 18.951], [5.422, 0.613, 22.009], [9.175, 1.465, 16.146], [5.473, 9.385, 18.352], [1.493, 10.072, 11.189], [3.728, 4.132, 16.237], [5.03, 5.92, 15.41], [9.601, 1.706, 12.158], [3.823, 4.446, 13.824], [9.407, 0.358, 17.906], [0.818, 7.592, 15.09], [9.22, 2.361, 20.105], [2.882, 7.465, 15.979], [6.433, 6.321, 17.134], [4.117, 7.754, 17.853], [7.4, 0.608, 15.435], [7.221, 8.939, 14.964], [8.611, 5.922, 17.656], [10.349, 10.22, 12.92], [2.877, 2.607, 13.327], [0.622, 0.826, 15.734], [3.814, 7.245, 13.699], [9.794, 8.046, 17.734], [9.037, 3.021, 17.233], [5.427, 1.263, 15.407], [5.123, 1.746, 13.411]]}, "structure_after_r2SCAN": {"cell_angstrom": [10.5, 10.5, 29.0], "elements": "O O O O O Si Si O Si Si Si O Si Si O O O Si O Si Si O O Si Si Si O O O O O Si O O O O O O O O Si O O O Si O O O O O O O O Si O O O Si Si O Si Si Si O Si O Si O O O O O Hf O O O Hf O Hf O O O O O O O Hf O O O Hf Hf O O O O Hf O O O O O O Hf Hf O Hf O Hf O O Hf O O Hf Hf O O Hf O Hf O Hf O Hf O Hf O O Hf O Hf O O Hf O O O O O O O Hf Hf Y Zr O Y O O O O Y Y O O Zr O O Zr O O O O Zr O", "tags": "1010110000001111001011010011000100110011101000010101110010110100101101102112222212121122122122212121111111122221112221122112111222121212212112111111111111111111111111", "positions_angstrom": [[0.118, 6.421, 10.98], [6.463, 9.793, 5.16], [8.321, 5.921, 12.194], [7.145, 3.904, 5.541], [5.714, 5.774, 12.519], [9.38, 0.787, 8.951], [5.062, 9.721, 5.998], [4.737, 3.018, 6.084], [2.286, 0.317, 6.078], [1.471, 7.931, 7.347], [6.609, 5.971, 8.433], [3.157, 4.156, 7.814], [10.403, 3.812, 14.088], [9.604, 5.29, 11.469], [1.232, 7.946, 8.962], [1.468, 3.498, 14.308], [5.326, 6.929, 8.059], [5.747, 4.28, 6.276], [9.846, 5.003, 14.962], [3.699, 2.698, 7.274], [1.477, 7.014, 10.306], [7.505, 2.39, 12.133], [3.79, 0.089, 5.442], [4.558, 5.731, 13.634], [8.681, 3.822, 6.109], [6.807, 9.943, 8.427], [10.07, 10.354, 10.033], [4.484, 8.899, 11.628], [4.597, 8.189, 5.888], [6.177, 4.528, 7.827], [0.676, 4.201, 8.453], [3.831, 1.92, 9.954], [8.748, 3.639, 7.729], [8.982, 10.395, 5.221], [10.227, 4.125, 12.427], [6.717, 6.089, 10.06], [1.889, 9.407, 6.789], [8.011, 6.479, 7.713], [9.749, 2.241, 9.671], [7.73, 0.697, 8.927], [2.194, 4.316, 9.095], [4.516, 2.015, 8.493], [1.421, 1.646, 12.201], [9.978, 0.842, 7.437], [9.97, 1.032, 5.821], [5.452, 10.163, 7.537], [8.366, 7.775, 5.398], [2.676, 3.127, 10.104], [2.732, 6.909, 7.094], [2.081, 7.994, 11.368], [0.962, 0.732, 5.214], [2.537, 9.511, 13.543], [5.048, 2.334, 10.946], [3.911, 8.738, 13.148], [9.45, 2.54, 5.462], [2.49, 1.681, 6.951], [6.907, 8.032, 12.011], [7.912, 9.303, 5.739], [6.022, 9.193, 11.247], [6.356, 9.055, 9.682], [9.066, 6.73, 6.453], [6.9, 6.415, 11.639], [4.341, 6.862, 6.749], [4.889, 5.607, 5.844], [6.088, 1.7, 12.033], [9.337, 5.275, 5.771], [9.724, 3.708, 8.972], [6.512, 0.12, 11.762], [0.046, 7.358, 6.783], [2.364, 5.718, 9.858], [9.077, 4.614, 10.106], [7.828, 9.237, 7.373], [9.508, 9.099, 22.042], [1.743, 9.223, 16.573], [4.833, 4.62, 17.605], [0.121, 0.349, 21.763], [6.84, 7.348, 23.133], [5.688, 2.099, 23.572], [4.249, 2.097, 22.053], [2.88, 9.09, 23.515], [9.396, 9.12, 19.816], [0.436, 5.599, 23.578], [3.216, 1.719, 15.038], [5.689, 5.602, 23.572], [4.129, 2.345, 19.838], [7.136, 3.828, 19.038], [6.84, 3.849, 23.138], [2.879, 5.594, 23.526], [4.265, 8.988, 19.835], [0.122, 3.847, 21.766], [9.506, 2.099, 22.045], [3.287, 7.31, 19.462], [2.843, 0.347, 21.567], [5.369, 3.847, 21.757], [2.88, 2.089, 23.531], [6.333, 8.616, 16.435], [9.507, 5.599, 22.041], [2.781, 2.592, 17.471], [0.437, 2.096, 23.582], [9.546, 2.418, 14.202], [7.574, 6.857, 15.04], [0.713, 3.632, 18.962], [9.403, 5.595, 19.911], [2.084, 2.393, 19.349], [9.456, 6.769, 15.774], [3.177, 0.523, 10.261], [0.555, 9.4, 14.459], [5.37, 7.345, 21.747], [4.251, 5.595, 22.052], [2.846, 7.335, 21.567], [8.127, 2.103, 23.51], [0.476, 9.286, 18.223], [4.31, 0.034, 16.835], [4.255, 5.59, 19.963], [1.588, 7.344, 23.152], [1.587, 3.844, 23.158], [8.096, 3.849, 21.553], [1.482, 7.864, 19.093], [8.612, 7.21, 19.146], [8.096, 0.353, 21.553], [6.837, 0.35, 23.136], [6.719, 7.617, 18.757], [2.396, 0.731, 16.635], [8.127, 9.1, 23.503], [5.27, 3.919, 19.398], [5.506, 2.84, 15.852], [8.35, 0.4, 19.418], [2.844, 3.837, 21.574], [0.438, 9.097, 23.58], [4.253, 9.095, 22.044], [9.165, 8.92, 15.055], [1.589, 0.345, 23.154], [5.136, 9.27, 14.098], [0.124, 7.35, 21.758], [9.147, 3.884, 18.738], [5.689, 9.099, 23.566], [8.128, 5.603, 23.505], [1.55, 0.595, 18.559], [8.098, 7.347, 21.551], [2.369, 5.355, 16.44], [6.569, 0.25, 18.708], [5.367, 0.349, 21.751], [9.124, 1.277, 15.949], [5.415, 9.25, 18.155], [1.487, 10.049, 11.168], [3.651, 3.952, 16.1], [4.858, 5.809, 15.228], [9.564, 1.598, 12.089], [3.762, 4.341, 13.541], [9.358, 0.129, 17.663], [0.755, 7.423, 14.906], [9.224, 2.096, 19.857], [2.8, 7.256, 15.83], [6.285, 6.253, 16.92], [4.143, 7.542, 17.617], [7.343, 0.466, 15.183], [7.148, 8.806, 14.717], [8.448, 5.773, 17.473], [10.297, 10.117, 12.797], [2.826, 2.502, 13.2], [0.574, 0.678, 15.55], [3.666, 7.132, 13.517], [9.772, 7.843, 17.523], [9.031, 2.84, 17.006], [5.359, 1.089, 15.272], [5.026, 1.636, 13.285]]}, "run_times": ["melt and quench of 2 cells with the learned potential PET-MAD, 64 runs (166 atoms): 2,063 to 6,118 s each on 4 vCPUs (AMD EPYC, Intel Xeon).", "r²SCAN relaxation, 128 runs (166 atoms): 125 to 1,102 s each on 16 vCPUs (AMD EPYC, Intel Xeon).", "HSE06 single point, 4 runs (166 atoms): 423 to 1,475 s each on 16 vCPUs (AMD EPYC, Intel Xeon)."]}